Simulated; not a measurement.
{"formula": "La2Co2Te", "space_group": "P6_3/mmc", "property": "electric field gradients and quadrupole couplings", "method": {"name": "r²SCAN", "program": "dft", "known_error": "In our tests on 74 crystals, none a known magnet or with a U, 83 quadrupole couplings lay typically 10% from the measured ones, but small ones can be far off, and in four salts with nearly degenerate d orbitals Fe's Mössbauer splittings were mostly 1.6 to 3 times too large."}, "notes": ["The gradients are for atoms at rest. Vzz is the tensor's principal value of largest size. A coupling is the size of eQVzz/h, for the isotope's tabulated quadrupole moment Q (Stone, IAEA, INDC(NDS)-0833, 2021).", "Spin–orbit coupling is left out, which can move the gradients at and beside Te. In our tests it moved some heavy elements' by next to nothing, and Bi's in Bi₂Se₃ by over half.", "The gradients are those of the magnetic state, whose order, uneven filling of the orbitals or slight distortion can give a site a gradient or an asymmetry that the structure's symmetry forbids. Where it makes a site's atoms differ, the largest is given. An NQR line leaves out the hyperfine field of that order, which would split it.", "The remaining notes are on the crystal's structure and ground state.", "r²SCAN can give a metal moments that are too large, or that the real one lacks, and can choose the wrong order."], "caution": "Some of these results are doubtful; see the notes after them.", "values": {"sites": {"La": {"Vzz_1e21_V_per_m2": -9.35, "asymmetry": 0.0, "isotope": "139La", "quadrupole_coupling_size_MHz": 46.6, "highest_NQR_line_MHz": 9.98}, "Co": {"Vzz_1e21_V_per_m2": 2.71, "asymmetry": 0.0, "Vzz_axis": "along c", "isotope": "59Co", "quadrupole_coupling_size_MHz": 27.5, "highest_NQR_line_MHz": 5.9}, "Te": {"Vzz_1e21_V_per_m2": 7.32, "asymmetry": 0.0}}}, "structure": {"cell": {"a": 4.153, "c": 17.191}, "sites": [["La", "4e", 0, 0, 0.1164], ["Co", "4f", "1/3", "2/3", 0.5043], ["Te", "2c", "1/3", "2/3", 0.25]], "relaxed_in": "r²SCAN", "starting_structure": "a calculated one, made by putting other elements into a structure from the Materials Project or the Crystallography Open Database and relaxing it with the learned potential PET-OMat"}, "ground_state": {"method": "r²SCAN", "program": "dft", "energy_above_hull_meV_per_atom": 60, "magnetic_order": "ferromagnetic", "kind_of_order_is_decided_in_this_method": false}, "notes_on_the_results": {"notes": ["By Löwdin's projections, Co's d orbitals hold 7.77 electrons, and dxy + dx²−y² − (dxz + dyz)/2 − dz² is −0.02, with z along the axis of Vzz. These counts move charge from anions to cations, so they compare only between sites with like neighbours, and to about 0.03 electron. A positive imbalance makes Vzz more positive, but uneven p orbitals, which aren't counted, often outweigh it.", "At La and Te, a coarser mesh of k-points may change the gradient by up to a quarter, or by 0.04 × 10²¹ V/m² where it is small.", "The remaining notes are on the crystal's structure and ground state.", "The magnetic order is undecided, since the lowest states are too close to rank with confidence."]}, "run_times": {"this_property": ["r²SCAN single point with electric field gradients, 2 runs (10 atoms, spin-polarised): 62 s (900 k-points) and 79 s (2,000 k-points) on 16 vCPUs (AMD EPYC).", "r²SCAN single point (10 atoms, 432 k-points, spin-polarised): 35 s on 16 vCPUs (AMD EPYC).", "Together these used 47 vCPU-minutes."]}}